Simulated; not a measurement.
{"formula": "PtCuGa4", "space_group": "P4/mmm", "property": "optical response and colour of a metal", "method": {"name": "r²SCAN", "program": "dft", "known_error": "In our tests on 21 metals, its reflectance near 633 nm missed the measured one by 4 percentage points in the median, but by 19 to 28 in copper, TiN and AuAl₂, and in an earlier test by 38 in VN."}, "notes": ["The spectrum is that of independent particles, without local fields or spin–orbit coupling. The free electrons' damping isn't calculated, but taken as 0.1 eV. The transitions between bands are smeared by 0.1 eV, and their lifetimes, which would smooth peaks and dips, are left out.", "A reflectance is a flat surface's at normal incidence, and the colour is that of its mirror reflection in daylight. They and ε are means over polarisations. The film is free-standing and has that mean ε, and the sunlight is AM1.5G. The sphere is far smaller than the wavelength, and a value for a range is a mean over photon energy. The dip is the lowest clear local minimum from 390 to 750 nm, and its place is only rough.", "The lowest plasmon is taken as the first energy at which ε₁ rises through zero with an ε₂ under 2, or under 5 if that zero is sharp. The strongest peak of energy loss can lie far higher. Over 8 eV ε₁ often grazes zero, so the plasmon can be many eV wide, and another zero could have counted. Its energy hasn't been tested against measurement."], "values": {"unscreened_plasma_energy_of_free_electrons_eV": 7.73, "least_unscreened_plasma_energy_over_polarisations_eV": 7.52, "polarisation_of_plasmon_and_onset": "none, as they are those of the mean ε", "lowest_plasmon_eV": 14.99, "interband_onset_eV": null, "reflectance_percent": {"450 nm": 55, "550 nm": 60, "633 nm": 71, "650 nm": 73}, "permittivity_at_633_nm": {"ε1": -12, "ε2": 12}, "dip_in_reflectance": {"wavelength_nm": 460, "reflectance_percent": 55}, "interband_ε2": {"0.5 eV": 64, "0.75 eV": 50, "1 eV": 34, "1.25 eV": 20, "1.5 eV": 16, "2 eV": 12, "3 eV": 17, "5 eV": 4.8}, "plasmonic_quality_−ε1/ε2_at_633_nm": 1.0, "colour_CIELAB": {"L*": 83, "a*": 5, "b*": 5, "C*": 7}, "sunlight_absorbed_by_an_opaque_piece_percent": 25, "daylight_through_a_10_nm_film_percent": 29, "width_of_hyperbolic_range_eV": 0.0, "absorption_of_a_small_sphere_in_water_um2_per_um3": {"400 to 700 nm": 16, "700 to 1350 nm": 2.5}, "mean_interband_ε2_from_800_to_2500_nm": 35}, "structure": {"cell": {"a": 4.153, "c": 5.811}, "sites": [["Pt", "1a", 0, 0, 0], ["Cu", "1d", 0.5, 0.5, 0.5], ["Ga", "4i", 0, 0.5, 0.2583]], "relaxed_in": "r²SCAN", "starting_structure": "a calculated one from the Alexandria database"}, "ground_state": {"method": "r²SCAN", "program": "dft", "energy_above_hull_meV_per_atom": 0, "magnetic_order": "none"}, "notes_on_the_results": {"notes": ["The free electrons' plasma energy is 7.73 eV (7.8 across c and 7.5 along c). With the transitions between bands, the lowest plasmon lies at 14.99 eV, where the mean ε₁ rises through zero and ε₂, with the free electrons' part, is 0.67.", "Up to 8 eV, the mean ε₂ of the transitions between bands has a local peak of 17 at 3.0 eV. It is already over 1 at 0.3 eV, the lowest energy that is looked at, so no onset is given. A clear window, in which it stays under 1 just above the plasmon, is looked for only where the plasmon lies under 5 eV.", "At 633 nm, depending on the polarisation, it reflects 69% across c and 76% along c, a contrast of 7 points.", "The absorption of a small sphere of it in water has no strong, clear peak between 0.5 and 5 eV, but rises to 108 μm² per μm³ by 5 eV. The sphere's plasmon needs ε₁ near −3.5 and a small ε₂.", "From 2.69 eV to 2.88 eV, ε₁ is negative for one polarisation and positive for another. But to count as hyperbolic it has to be larger in size than ε₂ in both, and no such range is 0.05 eV wide. Within that stretch it comes nearest at 2.80 eV, where ε is −6.8 + 16i across c and 0.86 + 16i along c."]}, "run_times": {"this_property": ["r²SCAN single point with independent-particle optics (6 atoms, 576 k-points, 36 empty bands, k·p interpolation between the k-points): 5.3 min on 4 vCPUs (AMD EPYC)."]}}